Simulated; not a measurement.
{"title": "Selective deposition: HfCp(NMe₂)₃ [(cyclopentadienyl)tris(dimethylamido)hafnium] on a layer of the inhibitor SiMe₃(NMe₂) [(dimethylamino)trimethylsilane] on amorphous SiO₂ with 4.1 OH per nm²", "layer": {"each_molecule_binds_by": "SiMe₃(NMe₂) + H* → SiC₃H₉* + C₂H₇N", "molecules_in_the_full_cell": 4, "molecules_per_nm2": 2.8, "note": "The layer is taken as given here, whether or not it would form and last at a process's temperature."}, "notation": "A star marks what is bound to the surface, and an inhibitor's group is written as its formula in square brackets.", "series": [{"series": "Selective deposition: HfCp(NMe₂)₃ [(cyclopentadienyl)tris(dimethylamido)hafnium] on a layer of SiMe₃(NMe₂) [(dimethylamino)trimethylsilane] on each surface", "what_changes": "the surface"}, {"series": "Selective deposition: each precursor on a layer of SiMe₃(NMe₂) [(dimethylamino)trimethylsilane] on amorphous SiO₂ with 4.1 OH per nm²", "what_changes": "the precursor"}, {"series": "Selective deposition: HfCp(NMe₂)₃ [(cyclopentadienyl)tris(dimethylamido)hafnium] on a layer of each inhibitor on amorphous SiO₂ with 4.1 OH per nm²", "what_changes": "the inhibitor"}], "method": {"slab": "The slab was cut from a glass that the learned potential PET-MAD-S 1.6 quenched from the melt, and that r²SCAN+rVV10 relaxed to zero stress. Its lower part is held, and the cut bonds there are capped with H or OH. That potential chose which silanols to condense, and annealed the top, and r²SCAN+rVV10 then chose among several forms. Learned potentials proposed the layer's packing. For this record DFT relaxed all but the 34 held atoms of the slab's 149 (Si₃₃C₁₂H₄₄O₆₀), in a periodic cell of 12.05 by 12.04 Å at 91° (1.45 nm²) that is 32.5 Å high. Those atoms and that height are the full layer's.", "dft": "Plane-wave PAW DFT, with a cutoff of 540 eV (around which the plane waves fade out), the Γ point alone, Gaussian smearing of 0.01 eV and a dipole correction. Each gas is one molecule in a box, at the same cutoff. Structures were converged on r²SCAN+rVV10's own forces, to 0.05 eV/Å, or at worst 0.1, unless a doubt says otherwise, by our optimiser, in which a learned potential only chooses the next point. Each energy is then a single point with a search for lower electronic states, magnetic ones included. The values in HSE06-D3(BJ), optB88-vdW, rev-vdW-DF2 and ωB97M-V are such single points on r²SCAN+rVV10's structures, and not those methods' own minima or saddles.", "search": "The structures were proposed by the potential PET-MAD (PET-MAD-S 1.6, learned from r²SCAN without spin), with D3(BJ) added. For binding, the whole precursor was dropped on the layer from up to 30 starts, and the lowest were briefly annealed with the layer. A reaction's own start counts as bound too, unless the potential's way in to it has a hump that would hinder it. A lower start behind such a hump is noted, or listed as a reaction if it binds by over 1.8 eV. Each search's energies count from the lowest, in DFT, of a few forms of the layer alone, among them any lower one that it had itself made. These reactions were searched, unless a note says otherwise: the sort that is fastest on the clean face and up to two others, at the roomiest places that the layer leaves, and the likeliest of a few sorts of attack on the inhibitor. For each, the precursor was lowered into the layer from up to 30 starts, held with its bonds half made, and annealed. The lowest structures were climbed to saddles, or scanned along those bonds. Where the top was low, the precursor was also drawn back out by stages, to look for a higher point on its way in. DFT then converged the best path's top and its products, but didn't follow the path between them. A saddle has a negative curvature in DFT along the reacting bonds, and may have soft unstable motions besides. Where none was reached, the top is a structure that springs held, without the springs' energy, which can lie above or below the true saddle. Where the way in has a top too, the values are for the one whose free energy at 500 K is estimated to be higher, and each rate takes whichever is higher by its own method and temperature. A second learned potential also annealed some of the best structures, and its structure is used where DFT found that clearly lower. A lower pose or path, or another reaction altogether, may exist.", "states": "All of these are r²SCAN+rVV10's, unless a key names another method. An atom's number is its place in the cell, and a bonded neighbour is any atom within about 1.3 times the sum of the covalent radii, which at a saddle can be a mere contact. Energies count from the surface before the step, with any arriving gas far away. A slab's gap and edges are those of the whole thin slab at its k-points, surface states and underside included, so they aren't the material's own. The dipole is the whole cell's, and is positive where its positive end is on top. The room above a site is the mean distance to the inhibitors' nearest heavy atom from points 1.5, 3 and 4.5 Å above it, each counted up to 6 Å. Positions are those of the precursor and the atoms that hold it, with the vacuum along +z.", "rates": "Rates are by transition-state theory, from each named method's energies on r²SCAN+rVV10's structures, with a value for each temperature. The spread is the range of the methods' logarithms. rev-vdW-DF2 and optB88-vdW are close kin, so their agreement shows little. Gases are ideal, with their translation, rigid rotation, symmetry number and spin. Calculated vibrations are r²SCAN+rVV10's harmonic ones, of the whole molecule and of the surface's light atoms that it engages. A small imaginary one counts as real, and any under 50 cm⁻¹ is raised to that. Estimated vibrations come from a rule of ours, which turns a gas's rigid motions into soft vibrations and is fitted to calculated ones, so their prefactors are only typical ones. On 919 calculated states, most of them outside that fit, it misses the free energy's thermal part by 12% on average (about 13-fold in a rate at 280 °C), and by far more with bulky ligands, so it's shifted to match a like calculated state where there is one. For a bulky precursor that is bonded or reacting on an insulator's layer, that shift instead comes from fits of ours to how tightly its structure is held, made on about 4,000 calculated states. With each face left out in turn, they miss those states' thermal part by 5% on average (about threefold in a rate at 250 °C). They're less sure in the most crowded states, and at a top that is no saddle. Every site is taken to cover 0.2 nm², to match the calculated one, to ignore its neighbours and to trap each molecule that strikes it while it's empty. Desorption follows from that by detailed balance. “At once” marks a constant over kT/h, about 10¹³ s⁻¹, where this theory fails and no spread is given. A reaction's rate is how fast an unreacted site is converted for good, if that were its only reaction. A product can fall back until its by-product leaves, or until a further step uses it up, which is assumed to take a second. Only the time that a site spends unreacted is counted, so a rate can exceed that step's. The rate includes the wait for a molecule, so it can't exceed the collisions, and methods that all reach that limit may still differ on the barrier. Tunnelling, other conformers and a weakly bound molecule's free gliding are left out, so the spread isn't the whole error. These are single steps on an ideal face, and not rates of growth."}, "known_errors": ["This method's transition states missed our check against measurements: r²SCAN+rVV10 put 18 of 19, mostly of small molecules on silicon and metals, lower against the gas than experiments do, and was off by 0.38 eV on average (76% of their mean size, or 3.7 decades in a rate at 250 °C), and rev-vdW-DF2 by 0.30 eV (59%). A second check judged r²SCAN+rVV10's mean errors by pass marks that we fixed beforehand. Its measurements are mostly of small molecules, and its desorptions mostly of weakly bound ones, near 200 K. The 55 free-energy barriers to desorption from metals were 22% off, mostly too high, which passes, but is no better than guessing one value for all (rev-vdW-DF2 was 30% off, mostly too low, and misses). Without Au and Ag r²SCAN+rVV10's error is 32%, which would miss. The 31 on bare oxides and graphite were 18% off, which passes (rev-vdW-DF2 was 29% off, and misses). The 20 prefactors of desorption were 1.5 decades off, mostly too high, which only just passes, but is no better than guessing one value for all. The 16 free-energy barriers to a first reaction on metals were 26% off, mostly too low, which misses (rev-vdW-DF2 was 26% off, mostly too low, and misses). The 14 free-energy barriers to a layer's decomposition on metals were 51% off, mostly too high, which misses, and is no better than guessing one value for all (rev-vdW-DF2 was 50% off, and misses). The worst was four times too high, in a perfect layer that left its fragments no free site, and 3 more layers gave no value. The 10 chances that a precursor reacts at a collision were 4.2 decades off, too high in 8, which misses, and is no better than guessing one value for all (rev-vdW-DF2 was 4.0 decades off, too high in 8, and misses). About half of those references are our estimates from the dose that saturates a face, whereas the calculation is for its best site. The 12 chances that H₂ or CH₄ reacts at a collision with a metal were 1.6 decades off, too high in 12, which passes (rev-vdW-DF2 was 1.0 decades off, too high in 10, and passes). The 43 full layers' densities were 27% off, which misses. On metals the outcome was right for 42 of 43 molecules that react on heating, and 18 of 27 that leave whole, which misses. Another 5 of its slowest cases hadn't ended. No rate was checked for a precursor of Mo, Ru or Hf, on a native oxide, or for any precursor on a layer.", "The layer is one packing in a small periodic cell, on an ideal slab, and a missing molecule repeats in every cell. A real layer has a range of gaps, and boundaries and dirt, and can spread aside to make room. A co-reactant can also change it, as by hydrolysing a silane's remaining ligands. So these numbers don't say whether a real film grows. No barrier in a layer has been checked against a measurement.", "Forty cases on layers were searched again, from another seed and with twice the effort. In r²SCAN+rVV10, 76 bound states moved by 0.06 eV on average (5% of the binding), and three were lower by 0.2 to 0.9 eV. 126 reactions' tops moved by 0.15 eV (13% of their mean distance from the gas's level): 12 were lower by 0.2 to 1.3 eV, and 14 higher by 0.2 to 1.0. So the fastest rate at 250 °C moved over a hundredfold on 17 of 75 faces. Both searches share their potentials and their rules for sites, and can miss the same path.", "Outside the rates, energies are electronic ones, extrapolated to no smearing, with no zero-point, thermal or entropy terms and no spin–orbit coupling. They hold for this slab and coverage, and the slab's size wasn't varied for this case.", "These are calculated steps on ideal slabs, and no forecast of whether or where a film grows, even where the methods agree. A rule that we built on such steps called 22 of 50 published cases of selective deposition rightly (44%), where always saying “no selectivity” gets 25.", "The SiO₂ slab isn't in its lowest form. The values here count from the slab as it was prepared, unless they say otherwise."], "doubts": ["This is one patch of 1.5 nm² of one glass, whose sites differ from each other and from other patches'. It has strained small rings, and hollows about 5 Å deep."], "on_the_full_layer": {"the_layer_alone": {"room_above_the_roomiest_site_Å": 3.2, "gap_eV": {"r²SCAN+rVV10": 5.7, "HSE06-D3(BJ)": 6.59}, "band_edges_from_the_vacuum_eV": {"r²SCAN+rVV10": {"highest_filled": -6.93, "lowest_empty": -1.22}, "HSE06-D3(BJ)": {"highest_filled": -7.57, "lowest_empty": -0.97}}, "dipole_e_Å": 0.06}, "binding": {"value": {"quantity": "adsorption energy of the whole precursor, which is negative where it binds", "eV": {"r²SCAN+rVV10": -0.64, "HSE06-D3(BJ)": -0.68, "optB88-vdW": -0.93, "rev-vdW-DF2": -0.53, "ωB97M-V": -0.77}, "agreement": "The slab's 5 methods with dispersion agree on the sign, and span 0.40 eV, or 62% of r²SCAN+rVV10's value."}, "held_by": "no bond or hydrogen bond, going by distances", "shortest_distances_Å": {"its H to an inhibitor's H": 2.02}, "height_of_its_Hf_above_the_undisturbed_layer's_highest_heavy_atom_Å": 2.1, "bader_charge_of_the_bound_molecule_e": 0.01}, "reactions": [{"sort": "exchange of its NMe₂ with the face's O–H", "equation": "O–H* + HfCp(NMe₂)₃ → O–Hf(C₅H₅)(NMe₂)₂* + HNMe₂"}, {"sort": "an attack across the Si–O bond that anchors the inhibitor", "equation": "O–[C₃H₉Si]* + HfCp(NMe₂)₃ → O–Hf(C₅H₅)(NMe₂)₂* + [C₃H₉Si]NMe₂"}], "not_searched": ["The clean face's reaction O–H* + HfCp(NMe₂)₃ → O–Hf(NMe₂)₃* + CpH wasn't searched here."], "rates": {"celsius": [150, 250, 350], "gas_pressure_Pa": 10, "log10_collisions_with_a_site_per_second": [4.1, 4.1, 4.0], "the_whole_molecule": {"vibrations": "estimated", "entropy_of_adsorption_J_per_mol_K_at_250_C_and_1_bar": -215, "desorption": {"log10_rate_constant_per_second": {"r²SCAN+rVV10": [12.9, "at once", "at once"], "rev-vdW-DF2": ["at once", "at once", "at once"], "optB88-vdW": [9.4, 11.3, 12.5], "HSE06-D3(BJ)": [12.3, "at once", "at once"], "ωB97M-V": [11.3, 12.8, "at once"]}}, "log10_share_of_sites_taken_if_it_did_not_react": {"r²SCAN+rVV10": [-8.7, -10.0, -10.8], "rev-vdW-DF2": [-10.0, -11.0, -11.7], "optB88-vdW": [-5.3, -7.2, -8.5], "HSE06-D3(BJ)": [-8.2, -9.6, -10.5], "ωB97M-V": [-7.2, -8.8, -9.8], "spread": [4.7, 3.8, 3.2]}}, "reactions": [{"equation": "O–H* + HfCp(NMe₂)₃ → O–Hf(C₅H₅)(NMe₂)₂* + HNMe₂"}, {"equation": "O–[C₃H₉Si]* + HfCp(NMe₂)₃ → O–Hf(C₅H₅)(NMe₂)₂* + [C₃H₉Si]NMe₂, where the inhibitor's group is in square brackets", "vibrations": "estimated", "over_its_transition_state_from_the_bound_molecule": {"log10_prefactor_per_second_at_250_C": 10.3, "log10_rate_constant_per_second": {"r²SCAN+rVV10": [-21.5, -15.4, -11.3], "rev-vdW-DF2": [-22.8, -16.5, -12.2], "optB88-vdW": [-22.5, -16.2, -12.0], "HSE06-D3(BJ)": [-23.1, -16.8, -12.4], "ωB97M-V": [-19.7, -14.0, -10.1], "spread": [3.4, 2.8, 2.3]}}, "log10_rate_per_site_per_second_if_it_were_the_only_reaction": {"r²SCAN+rVV10": [-30.2, -25.4, -22.1], "rev-vdW-DF2": [-32.8, -27.5, -23.8], "optB88-vdW": [-27.7, -23.4, -20.4], "HSE06-D3(BJ)": [-31.3, -26.3, -22.9], "ωB97M-V": [-26.9, -22.8, -19.9], "spread": [5.9, 4.7, 3.9]}}]}}, "on_the_layer_with_one_molecule_missing": {"the_layer_alone": {"room_above_the_roomiest_site_Å": 4.3, "gap_eV": {"r²SCAN+rVV10": 5.64, "HSE06-D3(BJ)": 6.53}, "band_edges_from_the_vacuum_eV": {"r²SCAN+rVV10": {"highest_filled": -7.07, "lowest_empty": -1.43}, "HSE06-D3(BJ)": {"highest_filled": -7.71, "lowest_empty": -1.18}}, "dipole_e_Å": -0.1}, "binding": {"value": {"quantity": "adsorption energy of the whole precursor, which is negative where it binds", "eV": {"r²SCAN+rVV10": -0.77, "HSE06-D3(BJ)": -0.83, "optB88-vdW": -1.03, "rev-vdW-DF2": -0.7, "ωB97M-V": -0.85}, "agreement": "The slab's 5 methods with dispersion agree on the sign, and span 0.33 eV, or 43% of r²SCAN+rVV10's value."}, "held_by": "no bond or hydrogen bond, going by distances", "shortest_distances_Å": {"its H to the face's O": 2.47}, "height_of_its_Hf_above_the_undisturbed_layer's_highest_heavy_atom_Å": 2.2, "bader_charge_of_the_bound_molecule_e": 0.02}, "reactions": [{"sort": "exchange of its NMe₂ with the face's O–H", "equation": "O–H* + HfCp(NMe₂)₃ → O–Hf(C₅H₅)(NMe₂)₂* + HNMe₂"}, {"sort": "an attack across the Si–O bond that anchors the inhibitor", "equation": "O–[C₃H₉Si]* + HfCp(NMe₂)₃ → O–Hf(C₅H₅)(NMe₂)₂* + [C₃H₉Si]NMe₂"}], "not_searched": ["The clean face's reaction O–H* + HfCp(NMe₂)₃ → O–Hf(NMe₂)₃* + CpH wasn't searched here."], "rates": {"celsius": [150, 250, 350], "gas_pressure_Pa": 10, "log10_collisions_with_a_site_per_second": [4.1, 4.1, 4.0], "the_whole_molecule": {"vibrations": "estimated", "entropy_of_adsorption_J_per_mol_K_at_250_C_and_1_bar": -215, "desorption": {"log10_prefactor_per_second_at_250_C": 19.1, "arrhenius_activation_energy_eV_at_250_C": {"r²SCAN+rVV10": 0.66, "optB88-vdW": 0.91, "HSE06-D3(BJ)": 0.71, "ωB97M-V": 0.74}, "log10_rate_constant_per_second": {"r²SCAN+rVV10": [11.2, 12.7, "at once"], "rev-vdW-DF2": [12.2, "at once", "at once"], "optB88-vdW": [8.2, 10.3, 11.7], "HSE06-D3(BJ)": [10.6, 12.2, "at once"], "ωB97M-V": [10.3, 12.0, "at once"], "spread": [4.0, null, null]}}, "log10_share_of_sites_taken_if_it_did_not_react": {"r²SCAN+rVV10": [-7.1, -8.7, -9.7], "rev-vdW-DF2": [-8.0, -9.4, -10.3], "optB88-vdW": [-4.1, -6.2, -7.7], "HSE06-D3(BJ)": [-6.5, -8.2, -9.3], "ωB97M-V": [-6.2, -7.9, -9.1], "spread": [3.9, 3.2, 2.6]}}, "reactions": [{"equation": "O–H* + HfCp(NMe₂)₃ → O–Hf(C₅H₅)(NMe₂)₂* + HNMe₂"}, {"equation": "O–[C₃H₉Si]* + HfCp(NMe₂)₃ → O–Hf(C₅H₅)(NMe₂)₂* + [C₃H₉Si]NMe₂, where the inhibitor's group is in square brackets", "vibrations": "estimated", "over_its_transition_state_from_the_bound_molecule": {"log10_prefactor_per_second_at_250_C": 10.0, "log10_rate_constant_per_second": {"r²SCAN+rVV10": [-21.4, -15.4, -11.4], "rev-vdW-DF2": [-23.5, -17.1, -12.8], "optB88-vdW": [-22.5, -16.3, -12.1], "HSE06-D3(BJ)": [-23.8, -17.3, -13.0], "ωB97M-V": [-19.3, -13.7, -9.9], "spread": [4.5, 3.6, 3.1]}}, "log10_rate_per_site_per_second_if_it_were_the_only_reaction": {"r²SCAN+rVV10": [-28.5, -24.1, -21.1], "rev-vdW-DF2": [-31.6, -26.6, -23.1], "optB88-vdW": [-26.6, -22.6, -19.8], "HSE06-D3(BJ)": [-30.3, -25.5, -22.2], "ωB97M-V": [-25.4, -21.6, -19.0], "spread": [6.2, 5.0, 4.1]}}]}}, "run_times": ["annealing of the layer with the learned potential PET-MAD and D3(BJ), 2 runs (137 to 149 atoms): 374 to 556 s each on 16 vCPUs (AMD EPYC).", "search for the precursor's poses on the layer with the learned potential PET-MAD and D3(BJ), 2 runs (175 to 187 atoms): 871 to 1,485 s each on 16 vCPUs (AMD EPYC).", "search for the precursor's reaction in the layer with the learned potential PET-MAD and D3(BJ), 4 runs (175 to 187 atoms): 2,998 to 5,268 s each on 16 vCPUs (AMD EPYC, Intel Xeon).", "r²SCAN+rVV10 relaxation of a molecule in the DFT code, with the learned potential PET-MAD choosing the steps (38 atoms): 79 s on 16 vCPUs (AMD EPYC).", "r²SCAN+rVV10 single point of a molecule in the DFT code, with a search for lower electronic states (38 atoms): 49 s on 16 vCPUs (AMD EPYC).", "r²SCAN+rVV10 relaxation, with the learned potential PET-MAD choosing the steps, 20 runs (137 to 187 atoms): 31 to 293 s each on 16 vCPUs (AMD EPYC).", "anneals by molecular dynamics, and relaxations with a learned potential, and not DFT, 6 runs (175 to 187 atoms): 131 to 170 s each on one shared H100.", "r²SCAN+rVV10 single point, with a search for lower electronic states, 16 runs (137 to 187 atoms): 89 to 360 s each on 16 vCPUs (AMD EPYC, Intel Xeon).", "r²SCAN+rVV10 search for a saddle in the DFT code, with the learned potential PET-MAD choosing the steps, 7 runs (175 to 187 atoms): 147 to 710 s each on 16 vCPUs (AMD EPYC).", "r²SCAN+rVV10 relaxation of a molecule in the DFT code, with the learned potential PET-MAD choosing the steps, 3 runs (10 to 22 atoms): 20 to 87 s each on 8 vCPUs (AMD EPYC).", "r²SCAN+rVV10 single point of a molecule in the DFT code, with a search for lower electronic states, 3 runs (10 to 22 atoms): 21 to 43 s each on 8 vCPUs (AMD EPYC).", "rev-vdW-DF2 single point, with a search for lower electronic states, 2 runs (137 to 149 atoms): 45 to 58 s each on 16 vCPUs (AMD EPYC).", "optB88-vdW single point, with a search for lower electronic states, 2 runs (137 to 149 atoms): 54 to 61 s each on 16 vCPUs (AMD EPYC).", "HSE06-D3(BJ) single point, with a search for lower electronic states, 2 runs (137 to 149 atoms): 21 to 22 s each on one H200.", "ωB97M-V single point, with a search for lower electronic states (149 atoms): 29 s on one H200.", "rev-vdW-DF2 single point of a molecule in the DFT code, with a search for lower electronic states (38 atoms): 27 s on 16 vCPUs (AMD EPYC).", "optB88-vdW single point of a molecule in the DFT code, with a search for lower electronic states (38 atoms): 33 s on 16 vCPUs (AMD EPYC).", "HSE06-D3(BJ) single point of a molecule in the DFT code, with a search for lower electronic states, 2 runs (22 to 38 atoms): 12 to 15 s each on one H200.", "ωB97M-V single point of a molecule in the DFT code, with a search for lower electronic states, 3 runs (22 to 38 atoms): 16 to 43 s each on one H200.", "rev-vdW-DF2 single point of a molecule in the DFT code, with a search for lower electronic states, 3 runs (10 to 22 atoms): 14 to 42 s each on 8 vCPUs (AMD EPYC, Intel Xeon).", "optB88-vdW single point of a molecule in the DFT code, with a search for lower electronic states, 3 runs (10 to 22 atoms): 15 to 39 s each on 8 vCPUs (AMD EPYC, Intel Xeon).", "HSE06-D3(BJ) single point of a molecule in the DFT code, with a search for lower electronic states (10 atoms): 18 s on 8 vCPUs (AMD EPYC).", "ωB97M-V single point of a molecule in the DFT code, with a search for lower electronic states (10 atoms): 42 s on 8 vCPUs (AMD EPYC).", "HSE06-D3(BJ) single point of a molecule in the DFT code, with a search for lower electronic states (22 atoms): 13 s on one H100.", "rev-vdW-DF2 single points on 7 structures in the DFT code, with a search for lower electronic states, 2 runs (175 to 187 atoms): 502 to 646 s each on 16 vCPUs (AMD EPYC).", "optB88-vdW single points on 7 structures in the DFT code, with a search for lower electronic states, 2 runs (175 to 187 atoms): 518 to 641 s each on 16 vCPUs (AMD EPYC).", "HSE06-D3(BJ) single points on 7 structures in the DFT code, with a search for lower electronic states (187 atoms): 125 s on one H200.", "ωB97M-V single points on 7 structures in the DFT code, with a search for lower electronic states, 2 runs (175 to 187 atoms): 228 to 245 s each on one H200.", "ωB97M-V single point, with a search for lower electronic states (137 atoms): 30 s on one H100.", "HSE06-D3(BJ) single points on 7 structures in the DFT code, with a search for lower electronic states (175 atoms): 116 s on one H100.", "r²SCAN+rVV10 force constants by finite differences in the DFT code, 5 runs (38 to 175 atoms): 255 to 2,049 s each on 16 vCPUs (AMD EPYC)."]}